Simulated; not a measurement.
{"series": "CH2NH* → CH2N* + H*, on the clean faces of conductors", "what_changes": "the face", "about": "These values are gathered from the members' own records, and the series may have further members that aren't given here. A pair of members is compared in the methods that have both. The methods disagree on it if two put it in opposite orders, each by more than any stated margin, and it's otherwise too close to tell if one is within that margin. Signs are counted likewise. A percentage is null where the mean size is within the margin. Agreement between methods doesn't show that they're right.", "quantities": [{"quantity": "the reaction's energy, in eV", "methods_and_checks": ["Plane-wave PAW DFT. rev-vdW-DF2 made the structures and vibrations, from starts that learned potentials proposed, and r²SCAN+rVV10, optB88-vdW and RPBE are single points on those structures. optB88-vdW is close kin to rev-vdW-DF2, so their agreement shows little, and RPBE has no dispersion, so it binds large fragments too weakly. A star marks what is adsorbed. Each fragment is alone in its cell on a clean face, where a film that grows is crowded and rough. Energies are electronic, with no zero-point energy unless they say so. Against 9 binding energies of H, O and small molecules on Ru, Rh and Ir, derived from measurements, the mean absolute error was 0.33 eV (29% of the mean size) in rev-vdW-DF2, 0.49 (43%) in r²SCAN+rVV10, 0.33 (29%) in optB88-vdW and 0.29 (25%) in RPBE. In rev-vdW-DF2, all of them were too strong. RPBE's error is mostly that of NH₃ and two alkanes, which it binds too weakly or not at all. In rev-vdW-DF2, 7 differences between them of over 0.2 eV (0.61 on average) were 25% off, and 100% had the right sign. So rev-vdW-DF2 missed our pass mark (0.2 eV and 25%, with differences under 50% off and 85% right in sign). Trends between faces are barely tested. No measured case had a halogen, a precursor or a large ligand, or was on Mo or a compound."], "members": [{"member": "Al₃Sc(111)", "rev-vdW-DF2": 0.06, "r²SCAN+rVV10": 0.15, "optB88-vdW": 0.0, "RPBE": 0.11}, {"member": "Al₃Ta(110)", "rev-vdW-DF2": 0.18, "r²SCAN+rVV10": 0.21, "optB88-vdW": 0.14, "RPBE": 0.28}, {"member": "Al₃Ti(110)", "rev-vdW-DF2": -0.43, "r²SCAN+rVV10": -0.45, "optB88-vdW": -0.41, "RPBE": -0.25}, {"member": "C49-TiSi₂(021)", "note": "CH2NH* moves an atom of the slab by 1.02 Å, so it doesn't simply lie on the face as that was cut.", "rev-vdW-DF2": -0.29, "r²SCAN+rVV10": -0.22, "optB88-vdW": -0.24, "RPBE": -0.12}, {"member": "C54-TiSi₂(111)", "rev-vdW-DF2": 0.25, "r²SCAN+rVV10": 0.4, "optB88-vdW": 0.24, "RPBE": 0.39}, {"member": "C54-TiSi₂(131)", "rev-vdW-DF2": -0.23, "r²SCAN+rVV10": -0.19, "optB88-vdW": -0.26, "RPBE": -0.1}, {"member": "Co(0001)", "rev-vdW-DF2": -0.46, "r²SCAN+rVV10": -0.39, "optB88-vdW": -0.48, "RPBE": -0.42}, {"member": "CoAl(110)", "rev-vdW-DF2": -0.6, "r²SCAN+rVV10": -0.55, "optB88-vdW": -0.65, "RPBE": -0.57}, {"member": "CoSi(100)", "rev-vdW-DF2": 0.56, "r²SCAN+rVV10": 0.63, "optB88-vdW": 0.51, "RPBE": 0.63}, {"member": "CoSi₂(110)", "rev-vdW-DF2": 0.36, "r²SCAN+rVV10": 0.34, "optB88-vdW": 0.41, "RPBE": 0.43}, {"member": "CoSi₂(111)", "rev-vdW-DF2": 0.15, "r²SCAN+rVV10": 0.13, "optB88-vdW": 0.15, "RPBE": 0.07}, {"member": "CsCl-type RuSi(110)", "rev-vdW-DF2": -0.34, "r²SCAN+rVV10": -0.39, "optB88-vdW": -0.31, "RPBE": -0.2}, {"member": "Cu(111)", "rev-vdW-DF2": 0.21, "r²SCAN+rVV10": -0.01, "optB88-vdW": 0.26, "RPBE": 0.43}, {"member": "D0₂₃-ZrAl₃(110)", "rev-vdW-DF2": -0.49, "r²SCAN+rVV10": -0.47, "optB88-vdW": -0.48, "RPBE": -0.36}, {"member": "HfN(100)", "rev-vdW-DF2": 0.35, "r²SCAN+rVV10": 0.41, "optB88-vdW": 0.28, "RPBE": 0.14}, {"member": "HfSi(210)", "rev-vdW-DF2": -0.21, "r²SCAN+rVV10": -0.19, "optB88-vdW": -0.21, "RPBE": -0.09}, {"member": "Ir(111)", "rev-vdW-DF2": 0.02, "r²SCAN+rVV10": -0.07, "optB88-vdW": 0.04, "RPBE": 0.05}, {"member": "IrAl(110)", "rev-vdW-DF2": -0.32, "r²SCAN+rVV10": -0.4, "optB88-vdW": -0.29, "RPBE": -0.25}, {"member": "IrSi(011)", "rev-vdW-DF2": 0.45, "r²SCAN+rVV10": 0.43, "optB88-vdW": 0.42, "RPBE": 0.27}, {"member": "MnP-type RhSi(011)", "rev-vdW-DF2": 0.37, "r²SCAN+rVV10": 0.39, "optB88-vdW": 0.25, "RPBE": 0.14}, {"member": "Mo(110)", "rev-vdW-DF2": -0.59, "r²SCAN+rVV10": -0.6, "optB88-vdW": -0.64, "RPBE": -0.63}, {"member": "Mo(111)", "rev-vdW-DF2": -0.34, "r²SCAN+rVV10": -0.35, "optB88-vdW": -0.32, "RPBE": -0.18}, {"member": "Mo(321)", "rev-vdW-DF2": -0.86, "r²SCAN+rVV10": -0.93, "optB88-vdW": -0.83, "RPBE": -0.68}, {"member": "Mo₃Si(110)", "rev-vdW-DF2": 0.17, "r²SCAN+rVV10": 0.21, "optB88-vdW": 0.2, "RPBE": 0.32}, {"member": "Mo₅Si₃(110)", "rev-vdW-DF2": -0.08, "r²SCAN+rVV10": -0.06, "optB88-vdW": -0.07, "RPBE": -0.03}, {"member": "NbSi₂(10-12)", "note": "CH2N* moves an atom of the slab by 0.77 Å, so it doesn't simply lie on the face as that was cut.", "rev-vdW-DF2": -0.43, "r²SCAN+rVV10": -0.38, "optB88-vdW": -0.46, "RPBE": -0.22}, {"member": "Ni(111)", "rev-vdW-DF2": -0.52, "r²SCAN+rVV10": -0.47, "optB88-vdW": -0.54, "RPBE": -0.48}, {"member": "NiAl(100)", "rev-vdW-DF2": 0.37, "r²SCAN+rVV10": 0.47, "optB88-vdW": 0.28, "RPBE": 0.43}, {"member": "NiAl(110)", "rev-vdW-DF2": -0.32, "r²SCAN+rVV10": -0.43, "optB88-vdW": -0.26, "RPBE": -0.25}, {"member": "NiSi(010)", "rev-vdW-DF2": 0.51, "r²SCAN+rVV10": 0.52, "optB88-vdW": 0.46, "RPBE": 0.57}, {"member": "NiSi(111)", "rev-vdW-DF2": -0.04, "r²SCAN+rVV10": -0.09, "optB88-vdW": -0.1, "RPBE": -0.04}, {"member": "NiSi₂(111)", "rev-vdW-DF2": 0.31, "r²SCAN+rVV10": 0.22, "optB88-vdW": 0.25, "RPBE": 0.16}, {"member": "Ni₂Al₃(10-11)", "rev-vdW-DF2": -0.05, "r²SCAN+rVV10": -0.13, "optB88-vdW": -0.11, "RPBE": 0.08}, {"member": "Pt(111)", "rev-vdW-DF2": 0.15, "r²SCAN+rVV10": 0.01, "optB88-vdW": 0.23, "RPBE": 0.26}, {"member": "PtSi(011)", "rev-vdW-DF2": 0.24, "r²SCAN+rVV10": 0.21, "optB88-vdW": 0.18, "RPBE": 0.15}, {"member": "Rh(111)", "rev-vdW-DF2": -0.19, "r²SCAN+rVV10": -0.28, "optB88-vdW": -0.14, "RPBE": -0.14}, {"member": "RhAl(110)", "rev-vdW-DF2": -0.37, "r²SCAN+rVV10": -0.45, "optB88-vdW": -0.32, "RPBE": -0.28}, {"member": "Ru(0001)", "rev-vdW-DF2": -0.65, "r²SCAN+rVV10": -0.77, "optB88-vdW": -0.59, "RPBE": -0.59}, {"member": "Ru(10-11)", "rev-vdW-DF2": -0.27, "r²SCAN+rVV10": -0.33, "optB88-vdW": -0.27, "RPBE": -0.32}, {"member": "Ru(10-15)", "rev-vdW-DF2": -0.31, "r²SCAN+rVV10": -0.4, "optB88-vdW": -0.21, "RPBE": 0.05}, {"member": "RuAl(100)", "rev-vdW-DF2": 0.29, "r²SCAN+rVV10": 0.42, "optB88-vdW": 0.21, "RPBE": 0.16}, {"member": "RuAl(110)", "rev-vdW-DF2": -0.58, "r²SCAN+rVV10": -0.63, "optB88-vdW": -0.61, "RPBE": -0.52}, {"member": "ScSi(010)", "rev-vdW-DF2": -0.18, "r²SCAN+rVV10": -0.15, "optB88-vdW": -0.24, "RPBE": -0.16}, {"member": "TaSi₂(10-12)", "note": "CH2NH* moves an atom of the slab by 1.27 Å, so it doesn't simply lie on the face as that was cut. CH2N* moves an atom of the slab by 0.82 Å, so it doesn't simply lie on the face as that was cut.", "rev-vdW-DF2": -0.23, "r²SCAN+rVV10": -0.2, "optB88-vdW": -0.2, "RPBE": -0.07}, {"member": "TiN(100)", "rev-vdW-DF2": 0.72, "r²SCAN+rVV10": 0.51, "optB88-vdW": 0.59, "RPBE": 0.61}, {"member": "TiSi(210)", "rev-vdW-DF2": -0.32, "r²SCAN+rVV10": -0.33, "optB88-vdW": -0.39, "RPBE": -0.26}, {"member": "Ti₅Si₃(0001)", "note": "CH2NH* has no spin in r²SCAN+rVV10, which would make the slab a stronger magnet. Its energy includes rev-vdW-DF2's change with spin less the clean slab's, of -0.02 eV. CH2NH* had the program's warning on its electronic state: unconfirmed state. CH2N* has no spin in r²SCAN+rVV10, which would make the slab a stronger magnet. Its energy includes rev-vdW-DF2's change with spin less the clean slab's, of -0.01 eV. CH2N* had the program's warning on its electronic state: unconfirmed state. H* has no spin in r²SCAN+rVV10, which would make the slab a stronger magnet. Its energy includes rev-vdW-DF2's change with spin less the clean slab's, of -0.03 eV. H* had the program's warning on its electronic state: changed order, unconfirmed state.", "rev-vdW-DF2": -1.58, "r²SCAN+rVV10": -1.67, "optB88-vdW": -1.62, "RPBE": -1.57}, {"member": "W(110)", "rev-vdW-DF2": -0.61, "r²SCAN+rVV10": -0.65, "optB88-vdW": -0.65, "RPBE": -0.65}, {"member": "ZrSi₂(021)", "rev-vdW-DF2": -0.4, "r²SCAN+rVV10": -0.3, "optB88-vdW": -0.41, "RPBE": -0.22}, {"member": "hexagonal MoSi₂(10-11)", "rev-vdW-DF2": 0.13, "r²SCAN+rVV10": 0.12, "optB88-vdW": 0.11, "RPBE": 0.37}, {"member": "tetragonal MoSi₂(110)", "rev-vdW-DF2": -0.03, "r²SCAN+rVV10": 0.1, "optB88-vdW": -0.07, "RPBE": -0.03}, {"member": "tetragonal MoSi₂(112)", "rev-vdW-DF2": -0.18, "r²SCAN+rVV10": -0.17, "optB88-vdW": -0.22, "RPBE": -0.09}, {"member": "tetragonal WSi₂(112)", "rev-vdW-DF2": -0.29, "r²SCAN+rVV10": -0.3, "optB88-vdW": -0.33, "RPBE": -0.19}, {"member": "β-Mo₂N(001)", "rev-vdW-DF2": -0.02, "r²SCAN+rVV10": 0.04, "optB88-vdW": 0.0, "RPBE": -0.03}, {"member": "γ-TiAl(110)", "rev-vdW-DF2": -1.04, "r²SCAN+rVV10": -1.05, "optB88-vdW": -1.12, "RPBE": -1.0}, {"member": "δ-Ni₂Si(100)", "rev-vdW-DF2": 0.26, "r²SCAN+rVV10": 0.33, "optB88-vdW": 0.23, "RPBE": 0.18}, {"member": "ε-TaN(10-11)", "rev-vdW-DF2": -0.37, "r²SCAN+rVV10": -0.4, "optB88-vdW": -0.36, "RPBE": -0.18}, {"member": "η₂-CuAl(001)", "rev-vdW-DF2": 0.57, "r²SCAN+rVV10": 0.65, "optB88-vdW": 0.51, "RPBE": 0.44}, {"member": "θ-CuAl₂(001)", "rev-vdW-DF2": 0.55, "r²SCAN+rVV10": 0.73, "optB88-vdW": 0.45, "RPBE": 0.55}, {"member": "θ-CuAl₂(101)", "rev-vdW-DF2": 0.06, "r²SCAN+rVV10": -0.01, "optB88-vdW": 0.01, "RPBE": 0.37}], "agreement": {"margin": 0.05, "all methods but RPBE": {"on_each_member's_sign": {"agree": 51, "disagree": 1, "too_close_to_tell": 8}, "on_each_pair's_order": {"agree": 1488, "disagree": 50, "too_close_to_tell": 232}}, "all methods": {"on_each_member's_sign": {"agree": 49, "disagree": 2, "too_close_to_tell": 9}, "on_each_pair's_order": {"agree": 1414, "disagree": 128, "too_close_to_tell": 228}}, "r²SCAN+rVV10 against rev-vdW-DF2": {"on_each_member's_sign": {"agree": 52, "disagree": 0, "too_close_to_tell": 8}, "on_each_pair's_order": {"agree": 1545, "disagree": 20, "too_close_to_tell": 205}, "mean_difference": -0.005, "mean_absolute_difference_as_percent_of_the_mean_size": 17.9, "mean_absolute_difference_in_changes_between_members_as_percent_of_their_mean_size": 19.0}, "optB88-vdW against rev-vdW-DF2": {"on_each_member's_sign": {"agree": 53, "disagree": 0, "too_close_to_tell": 7}, "on_each_pair's_order": {"agree": 1568, "disagree": 0, "too_close_to_tell": 202}, "mean_difference": -0.0178, "mean_absolute_difference_as_percent_of_the_mean_size": 12.5, "mean_absolute_difference_in_changes_between_members_as_percent_of_their_mean_size": 11.9}, "RPBE against rev-vdW-DF2": {"on_each_member's_sign": {"agree": 53, "disagree": 0, "too_close_to_tell": 7}, "on_each_pair's_order": {"agree": 1494, "disagree": 64, "too_close_to_tell": 212}, "mean_difference": 0.0567, "mean_absolute_difference_as_percent_of_the_mean_size": 30.0, "mean_absolute_difference_in_changes_between_members_as_percent_of_their_mean_size": 27.8}}}, {"quantity": "the barrier, as the rise from the reactants to the highest of them, the top and the products, in eV", "methods_and_checks": ["Plane-wave PAW DFT. rev-vdW-DF2 made the structures and vibrations, from starts that learned potentials proposed, and r²SCAN+rVV10, optB88-vdW and RPBE are single points on those structures. optB88-vdW is close kin to rev-vdW-DF2, so their agreement shows little, and RPBE has no dispersion, so it binds large fragments too weakly. A star marks what is adsorbed. Each fragment is alone in its cell on a clean face, where a film that grows is crowded and rough. Energies are electronic, with no zero-point energy unless they say so. Against 15 barriers of small molecules on Ru, Rh, Ir and NiAl, derived from measurements (three are those of functionals that match molecular beams, one of them RPBE), the mean absolute error was 0.41 eV (46% of the mean size) in rev-vdW-DF2, 0.50 (55%) in r²SCAN+rVV10, 0.35 (39%) in optB88-vdW and 0.16 (18%) in RPBE. On average rev-vdW-DF2 put the 7 from the gas 0.56 eV (77%) too low, the 5 splittings on the surface 0.29 eV (31%) too low and the 3 recombinations 0.28 eV (22%) too high. In rev-vdW-DF2, 29 differences between them of over 0.2 eV (0.87 on average) were 58% off, and 86% had the right sign. So rev-vdW-DF2 missed our pass mark (0.2 eV and 25%, with differences under 50% off and 85% right in sign). RPBE met it. Trends between faces are barely tested. No measured case had a halogen, a precursor or a large ligand, or was on Mo or a silicide."], "members": [{"member": "Al₃Sc(111)", "rev-vdW-DF2": 1.38, "r²SCAN+rVV10": 1.52, "optB88-vdW": 1.39, "RPBE": 1.39}, {"member": "Al₃Ta(110)", "rev-vdW-DF2": 1.28, "r²SCAN+rVV10": 1.37, "optB88-vdW": 1.3, "RPBE": 1.35}, {"member": "Al₃Ti(110)", "rev-vdW-DF2": 0.75, "r²SCAN+rVV10": 0.81, "optB88-vdW": 0.81, "RPBE": 0.84}, {"member": "C49-TiSi₂(021)", "note": "CH2NH* moves an atom of the slab by 1.02 Å, so it doesn't simply lie on the face as that was cut.", "rev-vdW-DF2": 0.85, "r²SCAN+rVV10": 0.99, "optB88-vdW": 0.95, "RPBE": 1.01}, {"member": "C54-TiSi₂(111)", "rev-vdW-DF2": 1.27, "r²SCAN+rVV10": 1.39, "optB88-vdW": 1.3, "RPBE": 1.32}, {"member": "C54-TiSi₂(131)", "rev-vdW-DF2": 1.46, "r²SCAN+rVV10": 1.6, "optB88-vdW": 1.44, "RPBE": 1.48}, {"member": "Co(0001)", "rev-vdW-DF2": 0.72, "r²SCAN+rVV10": 0.88, "optB88-vdW": 0.72, "RPBE": 0.78}, {"member": "CoAl(110)", "rev-vdW-DF2": 0.63, "r²SCAN+rVV10": 0.76, "optB88-vdW": 0.61, "RPBE": 0.67}, {"member": "CoSi(100)", "rev-vdW-DF2": 1.41, "r²SCAN+rVV10": 1.52, "optB88-vdW": 1.44, "RPBE": 1.44}, {"member": "CoSi₂(110)", "rev-vdW-DF2": 1.29, "r²SCAN+rVV10": 1.26, "optB88-vdW": 1.43, "RPBE": 1.42}, {"member": "CoSi₂(111)", "rev-vdW-DF2": 1.36, "r²SCAN+rVV10": 1.4, "optB88-vdW": 1.43, "RPBE": 1.43}, {"member": "CsCl-type RuSi(110)", "rev-vdW-DF2": 0.81, "r²SCAN+rVV10": 0.83, "optB88-vdW": 0.89, "RPBE": 0.97}, {"member": "Cu(111)", "rev-vdW-DF2": 1.31, "r²SCAN+rVV10": 1.28, "optB88-vdW": 1.38, "RPBE": 1.46}, {"member": "D0₂₃-ZrAl₃(110)", "rev-vdW-DF2": 1.07, "r²SCAN+rVV10": 1.18, "optB88-vdW": 1.11, "RPBE": 1.16}, {"member": "HfN(100)", "rev-vdW-DF2": 1.52, "r²SCAN+rVV10": 1.63, "optB88-vdW": 1.54, "RPBE": 1.65}, {"member": "HfSi(210)", "rev-vdW-DF2": 1.01, "r²SCAN+rVV10": 1.11, "optB88-vdW": 1.05, "RPBE": 1.12}, {"member": "Ir(111)", "rev-vdW-DF2": 1.26, "r²SCAN+rVV10": 1.23, "optB88-vdW": 1.32, "RPBE": 1.31}, {"member": "IrAl(110)", "rev-vdW-DF2": 1.14, "r²SCAN+rVV10": 1.16, "optB88-vdW": 1.18, "RPBE": 1.14}, {"member": "IrSi(011)", "rev-vdW-DF2": 1.06, "r²SCAN+rVV10": 1.14, "optB88-vdW": 1.08, "RPBE": 0.94}, {"member": "MnP-type RhSi(011)", "rev-vdW-DF2": 1.04, "r²SCAN+rVV10": 1.14, "optB88-vdW": 1.04, "RPBE": 0.9}, {"member": "Mo(110)", "rev-vdW-DF2": 0.99, "r²SCAN+rVV10": 1.09, "optB88-vdW": 0.97, "RPBE": 0.96}, {"member": "Mo(111)", "rev-vdW-DF2": 1.08, "r²SCAN+rVV10": 1.16, "optB88-vdW": 1.13, "RPBE": 1.12}, {"member": "Mo(321)", "rev-vdW-DF2": 0.89, "r²SCAN+rVV10": 0.96, "optB88-vdW": 0.96, "RPBE": 1.15}, {"member": "Mo₃Si(110)", "rev-vdW-DF2": 1.31, "r²SCAN+rVV10": 1.44, "optB88-vdW": 1.34, "RPBE": 1.45}, {"member": "Mo₅Si₃(110)", "rev-vdW-DF2": 1.49, "r²SCAN+rVV10": 1.58, "optB88-vdW": 1.55, "RPBE": 1.54}, {"member": "NbSi₂(10-12)", "note": "CH2N* moves an atom of the slab by 0.77 Å, so it doesn't simply lie on the face as that was cut. The top moves an atom of the slab by 1.24 Å, so it doesn't simply lie on the face as that was cut.", "rev-vdW-DF2": 0.87, "r²SCAN+rVV10": 0.98, "optB88-vdW": 0.85, "RPBE": 0.99}, {"member": "Ni(111)", "rev-vdW-DF2": 0.69, "r²SCAN+rVV10": 0.78, "optB88-vdW": 0.68, "RPBE": 0.73}, {"member": "NiAl(100)", "rev-vdW-DF2": 1.82, "r²SCAN+rVV10": 2.01, "optB88-vdW": 1.82, "RPBE": 1.86}, {"member": "NiAl(110)", "rev-vdW-DF2": 0.97, "r²SCAN+rVV10": 0.96, "optB88-vdW": 1.09, "RPBE": 1.07}, {"member": "NiSi(010)", "rev-vdW-DF2": 1.7, "r²SCAN+rVV10": 1.88, "optB88-vdW": 1.71, "RPBE": 1.75}, {"member": "NiSi(111)", "rev-vdW-DF2": 1.49, "r²SCAN+rVV10": 1.61, "optB88-vdW": 1.54, "RPBE": 1.51}, {"member": "NiSi₂(111)", "rev-vdW-DF2": 1.09, "r²SCAN+rVV10": 1.1, "optB88-vdW": 1.13, "RPBE": 1.22}, {"member": "Ni₂Al₃(10-11)", "note": "The top moves an atom of the slab by 0.83 Å, so it doesn't simply lie on the face as that was cut.", "rev-vdW-DF2": 1.59, "r²SCAN+rVV10": 1.7, "optB88-vdW": 1.6, "RPBE": 1.7}, {"member": "Pt(111)", "rev-vdW-DF2": 1.29, "r²SCAN+rVV10": 1.33, "optB88-vdW": 1.33, "RPBE": 1.32}, {"member": "PtSi(011)", "rev-vdW-DF2": 1.48, "r²SCAN+rVV10": 1.62, "optB88-vdW": 1.48, "RPBE": 1.42}, {"member": "Rh(111)", "rev-vdW-DF2": 1.01, "r²SCAN+rVV10": 1.0, "optB88-vdW": 1.07, "RPBE": 1.08}, {"member": "RhAl(110)", "rev-vdW-DF2": 0.82, "r²SCAN+rVV10": 0.83, "optB88-vdW": 0.88, "RPBE": 0.91}, {"member": "Ru(0001)", "rev-vdW-DF2": 0.73, "r²SCAN+rVV10": 0.69, "optB88-vdW": 0.79, "RPBE": 0.79}, {"member": "Ru(10-11)", "rev-vdW-DF2": 1.12, "r²SCAN+rVV10": 1.15, "optB88-vdW": 1.16, "RPBE": 1.17}, {"member": "Ru(10-15)", "rev-vdW-DF2": 1.12, "r²SCAN+rVV10": 1.18, "optB88-vdW": 1.18, "RPBE": 1.26}, {"member": "RuAl(100)", "rev-vdW-DF2": 1.65, "r²SCAN+rVV10": 1.73, "optB88-vdW": 1.71, "RPBE": 1.71}, {"member": "RuAl(110)", "rev-vdW-DF2": 0.62, "r²SCAN+rVV10": 0.71, "optB88-vdW": 0.61, "RPBE": 0.68}, {"member": "ScSi(010)", "rev-vdW-DF2": 1.05, "r²SCAN+rVV10": 1.18, "optB88-vdW": 1.07, "RPBE": 1.15}, {"member": "TaSi₂(10-12)", "note": "CH2NH* moves an atom of the slab by 1.27 Å, so it doesn't simply lie on the face as that was cut. CH2N* moves an atom of the slab by 0.82 Å, so it doesn't simply lie on the face as that was cut. The top moves an atom of the slab by 1.23 Å, so it doesn't simply lie on the face as that was cut.", "rev-vdW-DF2": 0.89, "r²SCAN+rVV10": 0.98, "optB88-vdW": 0.94, "RPBE": 0.96}, {"member": "TiN(100)", "rev-vdW-DF2": 1.14, "r²SCAN+rVV10": 1.14, "optB88-vdW": 1.18, "RPBE": 1.13}, {"member": "TiSi(210)", "rev-vdW-DF2": 0.82, "r²SCAN+rVV10": 0.89, "optB88-vdW": 0.79, "RPBE": 0.86}, {"member": "Ti₅Si₃(0001)", "note": "CH2NH* has no spin in r²SCAN+rVV10, which would make the slab a stronger magnet. Its energy includes rev-vdW-DF2's change with spin less the clean slab's, of -0.02 eV. CH2NH* had the program's warning on its electronic state: unconfirmed state. CH2N* has no spin in r²SCAN+rVV10, which would make the slab a stronger magnet. Its energy includes rev-vdW-DF2's change with spin less the clean slab's, of -0.01 eV. CH2N* had the program's warning on its electronic state: unconfirmed state. H* has no spin in r²SCAN+rVV10, which would make the slab a stronger magnet. Its energy includes rev-vdW-DF2's change with spin less the clean slab's, of -0.03 eV. H* had the program's warning on its electronic state: changed order, unconfirmed state. The top has no spin in r²SCAN+rVV10, which would make the slab a stronger magnet. Its energy includes rev-vdW-DF2's change with spin less the clean slab's, of -0.03 eV. The top had the program's warning on its electronic state: changed order, unconfirmed state.", "rev-vdW-DF2": 0.57, "r²SCAN+rVV10": 0.6, "optB88-vdW": 0.58, "RPBE": 0.51}, {"member": "W(110)", "rev-vdW-DF2": 1.01, "r²SCAN+rVV10": 1.13, "optB88-vdW": 0.99, "RPBE": 1.0}, {"member": "ZrSi₂(021)", "rev-vdW-DF2": 1.1, "r²SCAN+rVV10": 1.27, "optB88-vdW": 1.15, "RPBE": 1.27}, {"member": "hexagonal MoSi₂(10-11)", "rev-vdW-DF2": 1.26, "r²SCAN+rVV10": 1.41, "optB88-vdW": 1.33, "RPBE": 1.38}, {"member": "tetragonal MoSi₂(110)", "rev-vdW-DF2": 1.46, "r²SCAN+rVV10": 1.66, "optB88-vdW": 1.47, "RPBE": 1.38}, {"member": "tetragonal MoSi₂(112)", "rev-vdW-DF2": 1.2, "r²SCAN+rVV10": 1.35, "optB88-vdW": 1.22, "RPBE": 1.38}, {"member": "tetragonal WSi₂(112)", "rev-vdW-DF2": 1.19, "r²SCAN+rVV10": 1.36, "optB88-vdW": 1.21, "RPBE": 1.39}, {"member": "β-Mo₂N(001)", "rev-vdW-DF2": 1.23, "r²SCAN+rVV10": 1.31, "optB88-vdW": 1.26, "RPBE": 1.28}, {"member": "γ-TiAl(110)", "rev-vdW-DF2": 0.49, "r²SCAN+rVV10": 0.58, "optB88-vdW": 0.45, "RPBE": 0.48}, {"member": "δ-Ni₂Si(100)", "rev-vdW-DF2": 1.28, "r²SCAN+rVV10": 1.38, "optB88-vdW": 1.29, "RPBE": 1.38}, {"member": "ε-TaN(10-11)", "rev-vdW-DF2": 1.5, "r²SCAN+rVV10": 1.59, "optB88-vdW": 1.55, "RPBE": 1.5}, {"member": "η₂-CuAl(001)", "rev-vdW-DF2": 1.88, "r²SCAN+rVV10": 2.03, "optB88-vdW": 1.88, "RPBE": 1.74}, {"member": "θ-CuAl₂(001)", "rev-vdW-DF2": 1.38, "r²SCAN+rVV10": 1.61, "optB88-vdW": 1.36, "RPBE": 1.42}, {"member": "θ-CuAl₂(101)", "rev-vdW-DF2": 1.23, "r²SCAN+rVV10": 1.24, "optB88-vdW": 1.24, "RPBE": 1.51}], "agreement": {"margin": 0.05, "all methods but RPBE": {"on_each_member's_sign": {"agree": 60, "disagree": 0}, "on_each_pair's_order": {"agree": 1464, "disagree": 32, "too_close_to_tell": 274}}, "all methods": {"on_each_member's_sign": {"agree": 60, "disagree": 0}, "on_each_pair's_order": {"agree": 1382, "disagree": 81, "too_close_to_tell": 307}}, "r²SCAN+rVV10 against rev-vdW-DF2": {"on_each_member's_sign": {"agree": 60, "disagree": 0}, "on_each_pair's_order": {"agree": 1509, "disagree": 7, "too_close_to_tell": 254}, "mean_difference": 0.088, "mean_absolute_difference_as_percent_of_the_mean_size": 8.1, "mean_absolute_difference_in_changes_between_members_as_percent_of_their_mean_size": 19.8}, "optB88-vdW against rev-vdW-DF2": {"on_each_member's_sign": {"agree": 60, "disagree": 0}, "on_each_pair's_order": {"agree": 1560, "disagree": 1, "too_close_to_tell": 209}, "mean_difference": 0.0305, "mean_absolute_difference_as_percent_of_the_mean_size": 3.3, "mean_absolute_difference_in_changes_between_members_as_percent_of_their_mean_size": 11.4}, "RPBE against rev-vdW-DF2": {"on_each_member's_sign": {"agree": 60, "disagree": 0}, "on_each_pair's_order": {"agree": 1456, "disagree": 33, "too_close_to_tell": 281}, "mean_difference": 0.0628, "mean_absolute_difference_as_percent_of_the_mean_size": 7.4, "mean_absolute_difference_in_changes_between_members_as_percent_of_their_mean_size": 25.7}}}]}